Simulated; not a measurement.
{"formula": "PbWO4", "space_group": "P2_1/c", "property": "refractive index and optical absorption", "method": {"name": "r²SCAN by independent particles, moved to HSE06's gap, without excitons, local fields, phonons or spin–orbit coupling", "program": "dft", "known_error": "In our tests on 54 crystals with direct gaps over 1.2 eV, it missed the refractive index measured below the gap by 3% on average, while Abbe numbers were about a quarter too high, and absorption near the edge was often only half the measured."}, "notes": ["If p, d or f levels of Pb and W form a band edge, spin–orbit coupling mixes them, which can brighten a weak or forbidden transition, though not one that parity forbids, and can shrink the spread between polarisations.", "The onsets share the error of HSE06's gap. In our tests on 25 oxides of early transition metals to which it gave 2 to 4 eV, HSE06 missed the measured gap, mostly an edge of absorption, by 0.4 eV on average, and was usually too wide.", "Coordinates of k are in the reciprocal axes of the conventional cell.", "The remaining notes are on the crystal's structure and ground state.", "In a wide-gap oxide of Ti, V, Nb, Ta, Mo or W, the gap in r²SCAN is typically 0 to 15% below the measured edge of absorption, by our tests.", "With spin–orbit coupling a gap in r²SCAN is usually too narrow, so it needn't be nearer the real one than the gap without."], "caution": "Some of these results are doubtful; see the notes after them.", "structure": {"cell": {"a": 5.628, "b": 4.973, "c": 13.663, "beta": 107.93}, "sites": [["Pb", "4e", 0.1742, 0.1951, 0.1507], ["W", "4e", 0.3835, 0.2486, 0.4229], ["O", "4e", 0.0889, 0.1135, 0.353], ["O", "4e", 0.2722, 0.5416, 0.4829], ["O", "4e", 0.396, 0.0566, 0.5621], ["O", "4e", 0.4556, 0.1083, 0.814]], "relaxed_in": "r²SCAN", "starting_structure": "a measured one from the Crystallography Open Database"}, "values": {"refractive_index_at_long_wavelengths": 2.21, "electronic_permittivity": 4.87, "refractive_index_at_589_nm": 2.28, "refractive_index_at_589_nm_by_polarisation": {"along b": 2.24, "at 53° from c": 2.27, "at 35° from a": 2.34}, "birefringence_at_long_wavelengths": 0.09, "birefringence_at_589_nm": 0.104, "abbe_number": 22, "onset_of_direct_absorption_at_1_per_μm_eV": 4.08, "onset_above_band_gap_eV": 0.15, "onset_of_direct_absorption_at_10_per_μm_eV": 4.67, "direct_absorption_at_589_nm_per_μm": 0, "efficiency_of_an_ideal_solar_cell_0.5_μm_thick_by_direct_absorption_percent": 0.0}, "measured": ["The measured optical gap is 3.75 eV, the position of a weak exciton band, at 6 K, from reflection spectra, on a single crystal, taken here to be of the form with space group P2_1/c (Itoh and Fujita, Physical Review B, 2000).", "A measured optical gap includes the effect of vibrations, which usually narrow it, by as much as 1 eV in the widest gaps. The exciton's binding lowers it too, and only some calculations include that. It can lie above a calculated one where the gap is indirect or forbidden, or where it is read from a Tauc plot, which depends on the kind of transition that is assumed.", "Measured on PbWO4 (I41/a): electronic permittivity 4.3 (single crystal, in the basal plane, 293 K, infrared reflectivity oscillator fit).", "Measured: refractive index 2.27 (raspite, at 589 nm).", "Measured: refractive index 2.3 (raspite, at 589 nm).", "Measured on PbWO4 (stolzite, I41/a): size of the birefringence 0.08 (at 589 nm)."], "ground_state": {"method": "r²SCAN", "program": "dft", "energy_above_hull_meV_per_atom": 0, "magnetic_order": "none"}, "notes_on_the_results": {"notes": ["Every transition is moved up by 0.80 eV, which makes the least direct gap 3.95 eV, as in HSE06. That is also its band gap, to within 0.02 eV.", "The transition across r²SCAN's least direct gap, at the zone-boundary point k = (0.5, 0, 0), is weak: its Kane energy 2|p|²/m is 0.28 eV, as a mean over polarisations. The first transition at that point whose mean Kane energy is 1 eV or more lies 1.19 eV higher.", "Some polarisation reaches 1 per μm at 3.97 eV, and at 4.24 eV all of them do, a spread of 0.26 eV. The first polarisation lies along b and the last at 37° from c, 90° apart.", "Up to 11 eV, the mean ε₂, smoothed, has peaks of 7.4 at 6.0 eV, 6.5 at 6.7 eV and 5.9 at 7.6 eV.", "Spin–orbit coupling, which is left out, narrows the least direct gap by 0.17 eV, and may move the onsets by as much."]}, "run_times": {"this_property": ["HSE06 single point with band energies (24 atoms, 18 k-points, bands at 6 k-points): 32 s on 16 vCPUs (AMD EPYC).", "r²SCAN single point with independent-particle optics, 2 runs (24 atoms, 50 k-points): 56 s (1 k-point for the optics, 59 empty bands) and 20 min (96 empty bands) on 4 vCPUs (AMD EPYC).", "Together these used 94 vCPU-minutes."]}}